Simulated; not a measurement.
{"formula": "CePO4", "space_group": "P2_1/c", "property": "the thermal expansion, the Grüneisen parameter, and the volume and bulk modulus when warm", "method": {"name": "quasi-harmonic phonons, starting from the crystal as relaxed in r²SCAN+U (U = 1 eV on Ce)", "program": "The DFT code; the learned potential PET-OMat", "settings": {"functional": "PBEsol", "axes": false}, "run_in": "PBEsol", "in_general": "Phonons at a few wavevectors are calculated with the crystal pulled and pushed, after relaxing it in the chosen functional. Grüneisen's relation gives the expansion, at the volume of 0 K. Further anharmonicity and magnetic disorder are left out. For 50 simple crystals at 300 K, PBEsol and r²SCAN were typically 5–10% off measurement, and one time in ten a quarter off (Adachi, 2009; Corruccini and Gniewek, 1961; others). The DFT code gives the forces and stresses. Our own scripts take the compliance and the phonons by finite differences, and sum over the modes. Learned potentials, on structures that they relaxed, usually guide the choice of wavevectors and swelling."}, "values": {"mean_linear_thermal_expansion_at_300_K_by_PBEsol_in_10⁻⁶/K": null, "mean_linear_thermal_expansion_from_300_to_1000_K_by_PBEsol_in_10⁻⁶/K": null, "mean_Grüneisen_parameter_at_300_K_by_PBEsol": null, "thermal_pressure_coefficient_at_300_K_by_PBEsol_in_MPa/K": null, "Reuss_bulk_modulus_at_300_K_by_PBEsol_in_GPa": null, "heat_capacity_at_constant_pressure_at_300_K_by_PBEsol_in_J/(K·mol_of_atoms)": null, "volume_at_300_K_with_vibrations_by_PBEsol_in_Å³_per_atom": null, "mean_linear_thermal_expansion_at_300_K_in_the_full_quasi-harmonic_approximation_by_PBEsol_in_10⁻⁶/K": null, "share_of_the_positive_part_of_the_expansion_at_300_K_that_modes_with_a_negative_Grüneisen_parameter_cancel_by_PBEsol_in_%": null}, "structure": {"cell": {"a": 6.478, "b": 7.049, "c": 8.223, "beta": 126.26}, "sites": [["Ce", "4e", 0.1841, 0.1594, 0.2846], ["P", "4e", 0.3069, 0.6632, 0.1946], ["O", "4e", 0.1158, 0.6691, 0.6174], ["O", "4e", 0.1926, 0.5065, 0.2495], ["O", "4e", 0.3318, 0.6058, 0.0261], ["O", "4e", 0.4186, 0.2141, 0.1284]], "relaxed_in": "r²SCAN+U (U = 1 eV on Ce)", "starting_structure": "a measured one from the Crystallography Open Database"}, "notes_on_the_results": {"notes": ["Thermal expansion, quasi-harmonic to first order, in the DFT code with PBEsol, after relaxing the crystal again in that method, to 12.37 Å³ per atom. There it has lost its gap, so it is in another electronic state. Its largest moment there is 0.93 μB, where r²SCAN+U gave 0.95. The expansion isn't settled, since in at least one of its runs a moment ended 1.9 μB from its value in the relaxed crystal, because either the moments are delicate or that run settled in another magnetic state."]}, "run_times": {"this_calculation": ["PBEsol single point (24 atoms, 36 k-points, spin-polarised): 1.7 min on 4 vCPUs (Intel Xeon).", "PBEsol single point, 85 runs (spin-polarised): from 32 s (24 atoms, 126 k-points) to 47 min (48 atoms, 45 k-points) on 16 vCPUs, summing to 17 h.", "PBEsol relaxation (24 atoms, 126 k-points, spin-polarised, 7 steps): 2.1 min on 16 vCPUs (AMD EPYC).", "The learned potential PET-OMat, relaxation, and quasi-harmonic phonons in supercells (24-atom unit cell): 1.9 min on 4 vCPUs (Intel Xeon).", "Together these used 269 vCPU-hours."]}}